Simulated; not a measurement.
{"formula": "C3H8CaNO7P", "space_group": "P2_1", "property": "refractive index and optical absorption", "method": {"name": "r²SCAN+rVV10 by independent particles, moved to HSE06's gap, without excitons, local fields, phonons or spin–orbit coupling", "program": "dft", "known_error": "In our tests on 54 crystals with direct gaps over 1.2 eV, it missed the refractive index measured below the gap by 3% on average, while Abbe numbers were about a quarter too high, and absorption near the edge was often only half the measured."}, "notes": ["The onsets share the error of HSE06's gap. In our tests on 19 crystals other than halides to which it gave over 6 eV, HSE06 missed the measured gap, mostly an edge of absorption, by 0.65 eV on average, and was usually too narrow.", "Coordinates of k are in the reciprocal axes of the conventional cell.", "The remaining notes are on the crystal's structure and ground state.", "The gap in r²SCAN+rVV10 is typically 20 to 30% too narrow, by our tests."], "structure": {"cell": {"a": 5.49, "b": 12.517, "c": 5.684, "beta": 104.91}, "sites": [["Ca", "2a", 0.0508, -0.0031, 0.0412], ["C", "2a", 0.1359, 0.2407, 0.8341], ["C", "2a", 0.2191, 0.207, 0.6104], ["C", "2a", 0.4935, 0.7141, 0.3301], ["P", "2a", 0.367, 0.5508, 0.5766], ["O", "2a", 0.0513, 0.3326, 0.8406], ["O", "2a", 0.1659, 0.1728, 0.0028], ["O", "2a", 0.1805, 0.5026, 0.3567], ["O", "2a", 0.2754, 0.5518, 0.8062], ["O", "2a", 0.3617, 0.9298, 0.8511], ["O", "2a", 0.3738, 0.0002, 0.3904], ["O", "2a", 0.3921, 0.6784, 0.5245], ["N", "2a", 0.0943, 0.2749, 0.3998], ["H", "2a", 0.0973, 0.7713, 0.6231], ["H", "2a", 0.1309, 0.2431, 0.2411], ["H", "2a", 0.1591, 0.125, 0.5643], ["H", "2a", 0.1466, 0.3548, 0.4194], ["H", "2a", 0.3622, 0.9512, 0.6845], ["H", "2a", 0.434, 0.7972, 0.2963], ["H", "2a", 0.417, 0.6678, 0.1638], ["H", "2a", 0.5106, 0.9636, 0.9568]], "relaxed_in": "r²SCAN+rVV10", "starting_structure": "a measured one from the Crystallography Open Database"}, "values": {"refractive_index_at_long_wavelengths": 1.6, "electronic_permittivity": 2.55, "refractive_index_at_589_nm": 1.61, "refractive_index_at_589_nm_by_polarisation": {"at 25° from a": 1.57, "at 10° from c": 1.63, "along b": 1.63}, "birefringence_at_long_wavelengths": 0.053, "birefringence_at_589_nm": 0.056, "abbe_number": 71, "onset_of_direct_absorption_at_1_per_μm_eV": 6.97, "onset_above_band_gap_eV": 0.23, "onset_of_direct_absorption_at_10_per_μm_eV": 7.12, "direct_absorption_at_589_nm_per_μm": 0, "efficiency_of_an_ideal_solar_cell_0.5_μm_thick_by_direct_absorption_percent": 0.0}, "ground_state": {"method": "r²SCAN+rVV10", "program": "dft", "energy_above_hull_meV_per_atom": 98, "magnetic_order": "none"}, "notes_on_the_results": {"notes": ["Every transition is moved up by 1.34 eV, which makes the least direct gap 6.83 eV, as in HSE06. The band gap in HSE06 is 6.74 eV, and without phonons nothing is absorbed between the two.", "The transition across r²SCAN+rVV10's least direct gap, at a point near k = (0.11, 0, 0.06), is weak: its Kane energy 2|p|²/m is 0.02 eV, as a mean over polarisations. That is summed over the 2 transitions within about 0.03 eV of the lowest. The first transition at that point whose mean Kane energy is 1 eV or more lies 2.68 eV higher.", "Some polarisation reaches 1 per μm at 6.90 eV, and at 7.08 eV all of them do, a spread of 0.18 eV. The first polarisation lies at 7° from c and the last at 26° from c, 19° apart.", "Up to 14 eV, the mean ε₂, smoothed, has peaks of 0.72 at 7.3 eV, 1.7 at 8.1 eV and 2.4 at 11.5 eV."]}, "run_times": {"this_property": ["HSE06 single point with band energies (42 atoms, 16 k-points, bands at 5 k-points): 53 s on 16 vCPUs (AMD EPYC).", "r²SCAN+rVV10 single point with independent-particle optics, 2 runs (42 atoms, 48 k-points): 31 s (1 k-point for the optics, 76 empty bands) and 4.0 min (106 empty bands) on 16 vCPUs (AMD EPYC).", "Together these used 87 vCPU-minutes."]}}